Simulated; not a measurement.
{"formula": "Cs2AgBi", "space_group": "Cmcm", "property": "refractive index and optical absorption", "method": {"name": "r²SCAN+rVV10 by independent particles, moved to HSE06's gap, without excitons, local fields, phonons or spin–orbit coupling", "program": "dft", "known_error": "In our tests on 54 crystals with direct gaps over 1.2 eV, it missed the refractive index measured below the gap by 3% on average, while Abbe numbers were about a quarter too high, and absorption near the edge was often only half the measured."}, "notes": ["If p, d or f levels of Bi form a band edge, spin–orbit coupling mixes them, which can brighten a weak or forbidden transition, though not one that parity forbids, and can shrink the spread between polarisations.", "The onsets share the error of HSE06's gap. In our tests on 56 compounds of Tl, Pb or Bi, HSE06 without spin–orbit coupling missed the measured gap by 0.5 eV on average, and was usually too wide.", "The remaining notes are on the crystal's structure and ground state.", "The gap in r²SCAN+rVV10 is typically 20 to 30% too narrow, by our tests.", "With spin–orbit coupling a gap in r²SCAN+rVV10 is usually too narrow, so it needn't be nearer the real one than the gap without."], "caution": "Some of these results are doubtful; see the notes after them.", "structure": {"cell": {"a": 11.68, "b": 8.486, "c": 6.868}, "sites": [["Cs", "8g", 0.1688, 0.3394, 0.25], ["Ag", "4a", 0, 0, 0], ["Bi", "4c", 0, 0.7447, 0.25]], "relaxed_in": "r²SCAN+rVV10", "starting_structure": "a calculated one, made by putting other elements into a structure from the Materials Project or the Crystallography Open Database and relaxing it with the learned potential PET-OMat"}, "values": {"refractive_index_at_long_wavelengths": 2.74, "electronic_permittivity": 7.51, "refractive_index_at_589_nm": 4.04, "refractive_index_at_589_nm_by_polarisation": {"along a": 3.11, "along b": 4.61, "along c": 4.25}, "birefringence_at_long_wavelengths": 0.452, "birefringence_at_589_nm": 1.499, "abbe_number": null, "onset_of_direct_absorption_at_1_per_μm_eV": 1.85, "onset_above_band_gap_eV": 0.39, "onset_of_direct_absorption_at_10_per_μm_eV": 2.07, "direct_absorption_at_589_nm_per_μm": 15, "efficiency_of_an_ideal_solar_cell_0.5_μm_thick_by_direct_absorption_percent": 21.1}, "ground_state": {"method": "r²SCAN+rVV10", "program": "dft", "energy_above_hull_meV_per_atom": 0, "magnetic_order": "none"}, "notes_on_the_results": {"notes": ["Every transition is moved up by 0.22 eV, which makes the least direct gap 1.46 eV, as in HSE06. That is also its band gap.", "The transition across r²SCAN+rVV10's least direct gap, at Γ, is forbidden or nearly so: its Kane energy 2|p|²/m is under 0.01 eV. The first transition at that point whose mean Kane energy is 1 eV or more lies 0.63 eV higher.", "Direct absorption that is under 1 per μm, but can still matter in a thick piece, begins at the least direct gap of 1.46 eV.", "Some polarisation reaches 1 per μm at 1.70 eV, and at 2.03 eV all of them do, a spread of 0.33 eV. By axis, it is first reached at 1.70 eV along a, 1.85 eV along b and 2.03 eV along c.", "Up to 8 eV, the mean ε₂, smoothed by 0.1 eV, has peaks of 15 at 2.7 eV, 8.3 at 4.2 eV and 2.9 at 5.9 eV.", "Light of 589 nm lies above the direct gap, so the index there is the real part of a complex one, which we haven't tested and which can change fast with the wavelength. The mean index rises by 0.2539 from 656 to 486 nm, for an Abbe number of 11.9, which doesn't count, since the crystal absorbs at or near those wavelengths.", "Sunlight (AM1.5G) offers 30.5 mA/cm² above the band gap of 1.46 eV, of which a film 500 nm thick on a mirror, with no reflection at its front, absorbs 20.0. With only the radiative loss of a perfect absorber with that gap, a film's efficiency would be 21.1%.", "Spin–orbit coupling, which is left out, narrows the least direct gap by 0.07 eV, and may move the onsets by as much. A solar cell's efficiency could be far from this one."]}, "run_times": {"this_property": ["HSE06 single point with band energies (8 atoms, 60 k-points, bands at 6 k-points): 83 s on 16 vCPUs (Intel Xeon).", "r²SCAN+rVV10 single point with independent-particle optics (8 atoms, 48 k-points, 24-point k-mesh for the optics, 109 bands, k·p interpolation between the k-points): 40 s on 4 vCPUs (AMD EPYC).", "r²SCAN+rVV10 single point with independent-particle optics (8 atoms, 48 k-points, 1 k-point for the optics, 15 empty bands): 16 s on 4 vCPUs (AMD EPYC).", "Together these used 26 vCPU-minutes."]}}